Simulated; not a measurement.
{"defect": "a vacancy of O", "place": "5.7 Å from the electrode's outer plane at interface 2, in the amorphous Al₂O₃", "stack": "amorphous Al₂O₃ between W(110) electrodes with 6.2 more O per nm²", "series": ["A vacancy of O, in a stack of amorphous Al₂O₃ between W(110) electrodes with 6.2 more O per nm², by its depth"], "model": "The clean cell has 259 atoms and an area of 114 Å², with sides of 10.4 and 11.0 Å. It repeats the electrode and the oxide with no vacuum, so it's a shorted capacitor with two interfaces, whose outer planes of metal are 19.1 Å apart. The electrode is 5 atomic planes of bcc W(110). It has r²SCAN's lattice. The oxide has 7 O atoms beyond its formula for each interface. So thin a glass lies partly in layers along the electrodes. The learned potential PET-MAD melted the oxide and cooled it over 19 ps to its bulk's density, with springs that kept the electrode whole and the layers from mixing. r²SCAN took the lowest of 3 such stacks, tried 14 local disturbances on it (none of the last round lowered it by over 0.06 eV), and relaxed its atoms and period. It is one model, and a real interface has many structures. A barrier comes from a straight line through the oxide's inner potentials, extended towards the metal, though in a glass they can bend. ", "method": "Plane-wave PAW DFT, with waves that fade out about a cutoff of 510 eV and end at 561, a shifted 2×2×1 k-mesh and 0.2 eV of Gaussian smearing, extrapolated to none. The meta-GGA r²SCAN and the screened hybrid HSE06 each relaxed all the atoms, and the meta-GGA LAK is a single point on r²SCAN's structures. Each functional's last run had a search for lower electronic states, and a free spin unless a note says otherwise. A hybrid gives the oxide the widest gap of these, and is the least suited to the metal. The learned potential PET-MAD relaxed 16 starts at this site. r²SCAN relaxed 4 of the resulting forms and the unrelaxed site, and then the lowest with its ions moved as for a higher and a lower charge. HSE06 began from r²SCAN's lowest, from any near rival of another charge, from the unrelaxed site, and with those moves if a level lay near the Fermi level. Before r²SCAN's lowest form was chosen, another learned potential relaxed 64 distortions of the best so far, and r²SCAN relaxed 1 of the new forms that it gave. The lattice is the clean stack's. Every formation energy includes r²SCAN's step to a 4×4×1 mesh, which is −0.00 eV. The oxide's band edges are its bulk's in the same functional, lined up by the potential at its inner atoms. A glass's lie in the tails of its bands. The cell is neutral, so any charge on the defect comes from the electrodes, whose Fermi level sets it. Every value is for this cell's 8.8 × 10¹³ defects per cm², with no correction to a lone defect. Inside the oxide that density favours smaller charges, lowers a positive defect's levels and raises a negative one's. No value has vibrations or temperature.", "known_errors": "Against 10 measured barriers for electrons, in stacks with stoichiometric interfaces, HSE06 was 1.34 eV off on average (42% of their size), mostly too low. That failed our check, as it did no better between like cases than predicting no change. Against 8 measured barriers for electrons, in stacks with oxidised interfaces, HSE06 was 0.80 eV off on average (25% of their size), mostly too low. That failed our check, as it did no better between like cases than predicting no change. A defect's shift of the barrier had the measured sign in 9 of 9 cases in HSE06, as a median over sites, though 7 of those medians were under 0.1 eV. No formation energy or size of a shift was checked. Where this model's barriers differ from a real gate's, a defect inside the oxide can take another charge there, and its energy differs by about its charge times that. In r²SCAN, doubling the cell's area (at one k-point) lowered the formation energies of charged defects inside the oxide by 0.07 to 0.21 eV in HfO₂ (four cases, averaging 3.5% of their mean size) and by 0.4 to 0.5 eV in SiO₂ (three, 23%). It moved two in amorphous Al₂O₃ by −0.1 and +0.7 eV, the second of which had rebuilt the small cell's glass, and two at an interface by up to 0.06 eV. A harder search, from other random starts, agreed within 0.02 eV in 22 of 23 sampled cases, and lowered one O vacancy in a glass by 1.4 eV (23%). Both used only PET-MAD. Further starts from another learned potential lowered 5 of 50 cases by over 0.1 eV, by a median of 0.4 eV (19%) and up to 4.8, and the method says whether this case had those. No search annealed, so a lower form can still be missed, above all in a glass.", "notes": ["In LAK the program warned that some Bader basins are unstable, as they can be in a metal, so those atoms' charges are less sure."], "conventions": "A formation energy exchanges atoms with O₂ molecules. Edges and peaks count from the Fermi level, and the near atoms' places from the defect, with z rising through the oxide from interface 1 to 2. The barrier runs from the Fermi level to the oxide's conduction edge, and HSE06's is for its own relaxed stack. The bands' shift fades towards a far electrode because the two are shorted. A peak is one in the density of Kohn–Sham states on the oxide's atoms near the defect, between −5 and +2.8 eV, and isn't a charge transition level. An orbital of both spins that lay wholly on those atoms would count as two states. The defect's charge state counts from the clean site, and is inferred from the count of electrons, the spin and the electrode's gain of Bader electrons, where those agree. Other charge states are given if they were found within 0.7 eV in r²SCAN, or 0.35 in HSE06. The electrode's gain is a tenth to four fifths of the charge, since the oxide's polarisation offsets part of it, and its outer layer can take part. The energy of moving this site's O atom elsewhere is the vacancy's formation energy plus that of the O in its new place, in a separate cell with r²SCAN's structure, so the two don't interact. A negative scavenging energy means that the electrode's interior would take it. An O that is added at the interface often takes another's site and pushes that one along it or into the oxide, so its energy depends on this model's structure.", "the_site_in_the_clean_stack_in_r²SCAN": [{"atom": "O125", "bonds_angstrom": ["Al 1.78", "Al 1.91", "Al 1.94"], "bader_charge": -1.72}], "formation_energy_eV": {"HSE06": 6.56, "LAK": 6.83, "r²SCAN": 6.87}, "inferred_charge_state": {"HSE06": "0", "LAK": "0", "r²SCAN": "0"}, "scavenging_energies_eV": {"between the electrode's inner atoms": {"HSE06": 7.32, "LAK": 7.62, "r²SCAN": 7.25}}, "moving_its_O_to_the_nearer_interface_eV": {"HSE06": 2.68, "LAK": 2.86, "r²SCAN": 2.78}, "agreement_of_the_functionals": {"formation_energy": "the same sign in all, with a spread of 0.31 eV, or 5% of its mean size"}, "relaxed_structure": {"HSE06": {"bonds_angstrom": {"Al224": {"O209": 1.8, "O98": 1.82, "O223": 1.91}, "Al212": {"O171": 1.79, "O124": 1.82, "O180": 1.86, "O134": 1.91}, "Al122": {"O258": 1.84, "O221": 1.87, "O200": 1.87, "O234": 1.87}}, "distances_across_the_vacancy_angstrom": {"Al224–Al122": {"now": 2.89, "clean": 2.97}, "Al224–Al212": {"now": 2.93, "clean": 3.08}, "Al212–Al122": {"now": 3.68, "clean": 3.57}}, "largest_move_of_a_host_atom_angstrom": {"within 5 Å": 0.19, "beyond": 0.05}, "near_atoms_angstrom": {"Al224": [-0.95, -0.03, -1.27], "Al212": [1.01, -1.69, 0.12], "Al122": [-0.79, 1.31, 1.29], "Al161": [1.16, 1.91, -1.0], "O200": [-0.35, 2.48, -0.11], "O223": [0.21, 1.08, -2.3], "O221": [-2.2, 0.1, 1.51], "O171": [-1.31, 1.8], "O124": [2.1, -1.17, -1.23], "O234": [0.89, 1.47, 2.11], "O180": [-0.46, -2.69, -0.44], "O98": [-2.56, 0.82, -1.12], "O172": [2.79, 1.32, -0.39], "O209": [-1.48, -1.08, -2.64], "Al205": [2.11, 0.14, 2.66], "Al178": [-2.07, -2.79, 0.29], "O147": [-3.25, -1.6, -0.17], "O258": [-1.86, 2.53, 2.16], "O134": [1.79, -3.44, 0.09]}}, "r²SCAN": {"bonds_angstrom": {"Al224": {"O209": 1.8, "O98": 1.83, "O223": 1.91}, "Al212": {"O171": 1.79, "O124": 1.82, "O180": 1.86, "O134": 1.92}, "Al122": {"O258": 1.84, "O221": 1.87, "O200": 1.87, "O234": 1.87}}, "distances_across_the_vacancy_angstrom": {"Al224–Al122": {"now": 2.88, "clean": 2.97}, "Al224–Al212": {"now": 2.92, "clean": 3.08}, "Al212–Al122": {"now": 3.68, "clean": 3.57}}, "largest_move_of_a_host_atom_angstrom": {"within 5 Å": 0.19, "beyond": 0.05}}}, "other_minima_without_the_electronic_search": {"r²SCAN": [{"eV_higher": 0.07}]}, "electrons": {"HSE06": {"oxide_edges_nearest_the_defect_in_the_clean_stack_eV": {"valence": -3.98}, "those_edges_as_the_layer_of_defects_shifts_them_eV": {"valence": -3.98, "conduction": 1.46}, "peaks_that_it_adds_in_that_gap": [{"eV": -1.67, "state": "filled", "states_on_the_near_atoms": 1.8, "mostly_on": ["Al224", "Al212", "Al122"]}], "bader_electrons_gained_by_the_electrode": 0.01, "bader_charges": {"Al224": 1.28, "Al212": 2.48, "Al122": 2.49}, "their_changes_from_the_clean_stack": {"Al224": -1.28, "Al212": -0.11, "Al122": -0.1}, "spin_on_the_near_atoms_muB": 0.0, "shift_of_the_oxide's_bands_eV_by_distance_from_that_interface": {"4 Å": 0.0, "8 Å": 0.03, "10 Å": 0.06, "13 Å": 0.05, "15 Å": 0.03}}, "LAK": {"oxide_edges_nearest_the_defect_in_the_clean_stack_eV": {"valence": -3.27}, "those_edges_as_the_layer_of_defects_shifts_them_eV": {"valence": -3.27}, "peaks_that_it_adds_in_that_gap": [{"eV": -1.53, "state": "filled", "states_on_the_near_atoms": 1.8, "mostly_on": ["Al224", "Al212", "Al122"]}], "bader_electrons_gained_by_the_electrode": 0.01, "bader_charges": {"Al212": 2.5, "Al122": 2.52}, "their_changes_from_the_clean_stack": {"Al224": -1.37, "Al212": -0.1, "Al122": -0.08}, "spin_on_the_near_atoms_muB": 0.0, "shift_of_the_oxide's_bands_eV_by_distance_from_that_interface": {"4 Å": -0.01, "8 Å": 0.02, "10 Å": 0.04, "13 Å": 0.04, "15 Å": 0.02}}, "r²SCAN": {"oxide_edges_nearest_the_defect_in_the_clean_stack_eV": {"valence": -3.16}, "those_edges_as_the_layer_of_defects_shifts_them_eV": {"valence": -3.16}, "peaks_that_it_adds_in_that_gap": [{"eV": -1.35, "state": "filled", "states_on_the_near_atoms": 1.8, "mostly_on": ["Al224", "Al212", "Al122"]}], "bader_electrons_gained_by_the_electrode": 0.01, "bader_charges": {"Al224": 1.27, "Al212": 2.48, "Al122": 2.5}, "their_changes_from_the_clean_stack": {"Al224": -1.3, "Al212": -0.11, "Al122": -0.1}, "spin_on_the_near_atoms_muB": 0.0, "shift_of_the_oxide's_bands_eV_by_distance_from_that_interface": {"4 Å": -0.01, "8 Å": 0.02, "10 Å": 0.04, "13 Å": 0.04, "15 Å": 0.02}}}, "run_times": ["search of the defect's forms with the learned potential PET-MAD, 3 runs (258 to 260 atoms): 181 to 701 s each on 16 vCPUs (AMD EPYC).", "relaxation with r²SCAN, 17 runs (259 to 260 atoms): 66 to 421 s each on 16 vCPUs (AMD EPYC, Intel Xeon).", "single point with r²SCAN, 8 runs (258 to 260 atoms): 133 to 1,264 s each on 32 vCPUs (AMD EPYC, Intel Xeon).", "relaxation with r²SCAN, 6 runs (258 atoms): 332 to 1,319 s each on 32 vCPUs (AMD EPYC 9755, Intel Xeon).", "relaxation with r²SCAN, 2 runs (258 atoms): 24 to 31 s each on one H100.", "relaxations with a learned potential, and not DFT, 3 runs (258 to 260 atoms): 9 to 19 s each on one shared H100.", "single point with HSE06, 4 runs (259 to 260 atoms): 111 to 151 s each on one H200.", "relaxation with HSE06 (259 atoms): 29 s on one H200.", "relaxation with HSE06, 3 runs (258 atoms): 1,350 to 2,626 s each on 60 vCPUs (Intel Xeon).", "single point with HSE06 (258 atoms): 7,915 s on 60 vCPUs (Intel Xeon).", "single point with LAK, 4 runs (258 to 260 atoms): 511 to 808 s each on 32 vCPUs (AMD EPYC, Intel Xeon).", "survey of an interstitial's places with the learned potential PET-MAD, 2 runs (260 atoms): 118 to 129 s each on 16 vCPUs (AMD EPYC, Intel Xeon).", "single point with PBEsol, 3 runs (259 to 260 atoms): 203 to 451 s each on 32 vCPUs (AMD EPYC, Intel Xeon)."]}